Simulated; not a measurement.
{"formula": "CuInS2", "space_group": "I-42d", "property": "relaxed structure and ground state", "method": {"name": "r²SCAN0", "program": "dft", "in_general": "The crystal is relaxed with density functional theory in a plane-wave PAW code, using r²SCAN0, a hybrid of r²SCAN with a quarter of exact exchange, with spin. DFT starts from a learned potential's guess (PET-MAD or PET-OMat) where that lies near the starting structure, and from the starting structure too where the guess goes far. A few collinear magnetic orders are tried wherever a moment survives, and the relaxation keeps the starting symmetry unless such an order lowers it. All this is at 0 K, for perfectly ordered crystals, without zero-point energy, spin–orbit coupling, a Hubbard U or long-range dispersion forces. Here r²SCAN relaxes each crystal first and searches its magnetic orders. r²SCAN0 then relaxes it again on a coarser k-mesh, and its energy is corrected to the usual mesh by the change that r²SCAN shows between the two. In HSE06, where we tested it, that leaves an error of about 2 meV per atom in an insulator, and up to 20 in a metal. Where both functionals give a crystal no moments and a gap of over 0.15 eV, and r²SCAN shows that the coarser mesh displaces its structure, that is corrected in the same way.", "caveats": ["r²SCAN0 is meant for wide gaps. In our tests, those that it put under 5 eV were 0.8 eV too wide on average."]}, "structure": {"cell": {"a": 5.516, "c": 11.145}, "sites": [["Cu", "4a", 0, 0, 0], ["In", "4b", 0, 0, 0.5], ["S", "8d", 0.2294, 0.25, 0.125]], "relaxed_in": "r²SCAN0", "starting_structure": "a measured one from the Crystallography Open Database", "before_relaxation": {"space_group": "I-42d", "cell": {"a": 5.523, "c": 11.12}, "sites": [["Cu", "4a", 0, 0, 0], ["In", "4b", 0, 0, 0.5], ["S", "8d", 0.214, 0.25, 0.125]]}}, "values": {"volume_Å3_per_atom": 21.2, "density_g_per_cm3": 4.75, "formation_energy_eV_per_atom": -0.756, "band_gap_eV": 2.24, "least_direct_gap_eV": 2.24, "magnetic_order": "none"}, "measured": ["Measured at an unlisted temperature: a = 5.523 Å and c = 11.120 Å (Brandt et al., Solid State Communications, 1973; COD 9009929). The relaxed volume is the same. In the measured cell, the relaxed fractional coordinates put every atom within 0.09 Å of its measured place."], "notes_on_the_results": {"notes": ["Relaxed CuInS₂: space group I-42d, 8 atoms in the primitive cell, 21.20 Å³ per atom, 4.75 g/cm³", "Neighbours: Cu has 4 S at 2.33 Å [CuS₄ tetrahedron]. In has 4 S at 2.46 Å [InS₄ tetrahedron]. S has 2 Cu at 2.33 Å and 2 In at 2.46 Å. The shortest Cu–In distance is 3.90 Å, Cu–Cu 3.92 Å and In–In 3.92 Å.", "Formation energy: −0.756 eV per atom, from fcc Cu (space group Fm-3m), tetragonal In (space group I4/mmm) and orthorhombic S₈ (space group Fddd).", "Magnetism: no moments. No lower state with moments came from a search in r²SCAN, or from a start with high spins in r²SCAN0.", "r²SCAN had relaxed the crystal to 21.21 Å³ per atom.", "Band gap (r²SCAN0): 2.24 eV, direct, at Γ. On this structure r²SCAN's gap is 0.48 eV, and direct. r²SCAN0 is meant for wide gaps. In our tests, those that it put under 5 eV were 0.8 eV too wide on average."]}, "run_times": {"this_calculation": ["r²SCAN single point, 7 runs (8 atoms): from 7 s (75 k-points, spin-polarised, light settings) to 16 s (256 k-points) on 4 vCPUs, summing to 75 s.", "r²SCAN relaxation (8 atoms, 147 k-points, 4 steps): 66 s on 4 vCPUs (Intel Xeon).", "r²SCAN0 single point, 5 runs (8 atoms): from 31 s (75 k-points) to 56 s (75 k-points, spin-polarised) on 16 vCPUs, summing to 3.5 min.", "PBEsol+U single point (8 atoms, 16 k-points, spin-polarised): 4 s on 4 vCPUs (Intel Xeon 6975P-C).", "r²SCAN0 relaxation (8 atoms, 75 k-points, 4 steps): 2.5 min on 16 vCPUs (AMD EPYC).", "r²SCAN single point with band energies, 2 runs (8 atoms, 147 k-points): 9 s (bands at 3 k-points) and 23 s (bands at 90 k-points) on 4 vCPUs (AMD EPYC).", "Together these used 1.8 vCPU-hours."]}}